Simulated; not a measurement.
{"formula": "K2WF6", "space_group": "C2/m", "property": "effective masses", "method": {"name": "r²SCAN+U without spin–orbit coupling or phonons, as the bare bands' conductivity masses, averaged over each edge's carriers at 300 K", "program": "The DFT code and BoltzTraP2 26.3.1"}, "notes": ["A carrier's mass is the harmonic mean over directions.", "The distance to the next band is the least at one k-point, among the states within 0.1 eV of the edge.", "Spin–orbit coupling on its heavy atoms can change the masses markedly.", "The moments are held in their order, which a real crystal may have lost at 300 K. Another order, even of nearly the same energy, can halve or double a heavy mass.", "Values are capped at 50 mₑ. A heavier mass is only rough, and the interpolation's noise can make it far too light.", "These masses can depend strongly on the U, and with the same U two codes differed by a quarter in one of our tests. Real carriers in such a crystal may hop as small polarons, which are left out.", "The remaining notes are on the crystal's structure and ground state.", "The gap in r²SCAN+U may be too narrow, but a U on Mo or W can also open a gap in a crystal that is really a metal.", "The magnetic orders were compared without spin–orbit coupling, which is strong on W, and can change which is lowest.", "r²SCAN+U can choose the wrong magnetic order, or give one to a crystal that really has none.", "With a U, an order of the d orbitals can distort a crystal far more than it really does."], "caution": "Some of these results are doubtful; see the notes after them.", "structure": {"cell": {"a": 10.53, "b": 5.781, "c": 4.458, "beta": 90.06}, "sites": [["K", "4i", 0.3279, 0, 0.7083], ["W", "2a", 0, 0, 0], ["F", "4i", 0.1682, 0, 0.2206], ["F", "8j", 0.0814, 0.2451, 0.7664]], "relaxed_in": "r²SCAN+U (U = 3 eV on W)", "starting_structure": "a calculated one, made by putting other elements into a structure from the Materials Project or the Crystallography Open Database and relaxing it with the learned potential PET-OMat"}, "values": {"electron_mass_mₑ": 13, "electron_masses_by_direction_mₑ": {"along b": 4.5, "at 16° from [10−1]": "over 50", "at 29° from [101]": "over 50"}, "electron_density_of_states_mass_mₑ": 14, "effective_density_of_conduction_states_at_300_K_per_cm3": 1.3e+21, "distance_to_the_next_conduction_band_of_its_spin_eV": 0.99, "hole_mass_mₑ": "over 50", "hole_masses_by_direction_mₑ": {"along b": "over 50", "at 17° from the normal to the bc plane": "over 50", "at 17° from c": "over 50"}, "hole_density_of_states_mass_mₑ": 24, "effective_density_of_valence_states_at_300_K_per_cm3": 3e+21, "distance_to_the_next_valence_band_of_its_spin_eV": 0.07}, "ground_state": {"method": "r²SCAN+U", "program": "dft", "energy_above_hull_meV_per_atom": 0, "magnetic_order": "antiferromagnetic"}, "notes_on_the_results": {"notes": ["Electrons: 4.53 mₑ along b, 160 at 16° from [10−1] and 1200 at 29° from [101], with a harmonic mean of 13.1. Their density-of-states mass, with all bands and valleys, is 14.1 mₑ. At the edge's own wavevector, the next band of its spin lies 0.99 eV higher. Among the states within 0.1 eV of the edge, that vertical distance is no smaller.", "Holes: 54 mₑ along b, 200 at 17° from the normal to the bc plane and 330 at 17° from c, with a harmonic mean of 110. Their density-of-states mass, with all bands and valleys, is 24.4 mₑ. At the edge's own wavevector, the next band of its spin lies 0.16 eV lower. Among the states within 0.1 eV of the edge, that vertical distance falls to about 0.07 eV.", "The magnetic cell is twice as large as the crystal's primitive cell. That folds the bands, so the next band can be the same one, brought from another wavevector.", "The remaining notes are on the crystal's structure and ground state.", "The crystal's relaxation began in space group P-3m1 with 9 atoms in the primitive cell, and didn't keep that symmetry.", "The lowest calculated mixture of competing phases rests on the fitted energy of W, with which that metal's compounds are usually off by 0.1 eV for each of its atoms, and seldom by over 0.3. Alloys and other metal-rich compounds of W are left out in r²SCAN+U, and one of them might lower the mixture."], "on_the_method": {"known_error": "We have no test on magnets or on bands as narrow as its electrons' and holes', whose masses depend strongly on the functional and the U, and whose real carriers often hop as small polarons."}}, "run_times": {"this_property": ["r²SCAN+U single point with band energies, 4 runs (18 atoms, 180 k-points, spin-polarised): from 19 s (bands at 60 k-points) to 65 s (bands at 320 k-points) on 16 vCPUs (Intel Xeon), summing to 3.3 min.", "BoltzTraP2, band interpolation and Boltzmann transport (18 atoms, 6 bands, 159 irreducible k-points): 5 s on 4 vCPUs (AMD EPYC).", "Together these used 53 vCPU-minutes."]}}